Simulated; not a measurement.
{"formula": "KScPuBr6", "space_group": "P-31c", "property": "relaxed structure and formation energy", "method": {"name": "r²SCAN+rVV10", "program": "dft", "known_error": "On compounds of Pa to Cm in our tests, with or without rVV10, it missed over 50 measured formation enthalpies by 0.07 to 0.08 eV per atom and 147 volumes by 2.2% on average."}, "notes": ["A learned potential took the relaxation's first steps, and DFT finished it. No distortion of lower symmetry was looked for, except any that an order of spins or orbitals brings, so the crystal may be unstable against one.", "The values with spin–orbit coupling rest on a further run, with no atom moved and the spins started along c. All the others leave it out. With Pa to Cm we haven't tested the coupling's effect on the formation energy against measurement, and it can differ much between functionals and between programs.", "The hull is built from a list of measured and predicted phases of these elements, in the same method. Most of those were relaxed by a learned potential and then loosely by DFT, which in a few left the potential's cell as it was.", "In our tests the cohesive energies of 22 transition metals missed by 0.4 eV per atom on average, and a compound carries its elements' errors in proportion.", "In our tests the cohesive energies of Th to Cm missed by up to 1 eV per atom.", "The density takes Pu's mass number as 244.", "Our list of phases has no other structure of this formula, so none was compared.", "A partly filled 5f shell has several states in r²SCAN, and a calculation can end in one that is up to 0.1 eV per atom above the lowest, with another gap and another ranking of the magnetic orders.", "The moments on plutonium are the spins alone, without the orbital moment, which opposes the spin and is usually as large or larger. The real moments on plutonium, and their order, may be quite different, or they may vanish. With five 5f electrons plutonium's real moment is about 1 μB at most, and with six it is zero, so a larger spin here doesn't mean a larger real moment.", "Plutonium has no stable isotope, so this crystal is radioactive.", "With spin–orbit coupling a gap in r²SCAN+rVV10 is usually too narrow, so it needn't be nearer the real one than the gap without.", "r²SCAN+rVV10 can choose the wrong magnetic order, or give one to a crystal that really has none."], "caution": "Some of these results are doubtful; see the notes after them.", "values": {"formation_energy_eV_per_atom": -1.911, "energy_above_hull_meV_per_atom": 25, "cohesive_energy_eV_per_atom": 3.88, "band_gap_eV": 0.2, "gap_is_direct": true, "least_direct_gap_eV": 0.2, "density_g_per_cm3": 4.3, "volume_Å3_per_atom": 34.62, "magnetic_order": "ferromagnetic", "kind_of_order_is_decided_in_this_method": false, "net_moment_μB_per_formula_unit": 6.0, "formation_energy_with_spin_orbit_eV_per_atom": -1.879, "band_gap_with_spin_orbit_eV": 0.0, "dimensions_of_bonding": 3, "is_polar": false, "nearest_neighbours_Å": {"Sc–Br": 2.68, "Pu–Br": 2.96, "K–Br": 3.21}, "neighbours": {"K": "6 Br at 3.21 Å [KBr₆ octahedron]", "Sc": "6 Br at 2.68 Å [ScBr₆ octahedron, angles 88 to 94°]", "Pu": "6 Br at 2.96 Å [PuBr₆ octahedron, angles 78 to 94°]", "Br": "1 Sc at 2.68 Å, 1 Pu at 2.96 Å and 1 K at 3.21 Å"}, "lowest_mixture_of_other_formulas": [{"formula": "Pu2Br5", "space_group": "P2_1/m", "share_of_atoms": 0.389, "formation_energy_eV_per_atom": -1.935, "structure_is_by_analogy": true}, {"formula": "K3ScBr6", "space_group": "P2_1/c", "share_of_atoms": 0.37, "formation_energy_eV_per_atom": -2.0, "structure_is_by_analogy": true}, {"formula": "ScBr2", "space_group": "R3m", "share_of_atoms": 0.167, "formation_energy_eV_per_atom": -1.782, "structure_is_from": "Alexandria"}, {"formula": "ScBr3", "space_group": "R-3", "share_of_atoms": 0.074, "formation_energy_eV_per_atom": -1.954, "structure_is_by_analogy": true}], "energy_above_that_mixture_meV_per_atom": 25}, "structure": {"cell": {"a": 7.314, "c": 13.452}, "sites": [["K", "2b", 0, 0, 0], ["Sc", "2c", "1/3", "2/3", 0.25], ["Pu", "2d", "2/3", "1/3", 0.25], ["Br", "12i", 0.0289, 0.3787, 0.1328]], "relaxed_in": "r²SCAN+rVV10", "before_relaxation": {"source": "a calculated one from the Alexandria database", "space_group": "P-31c", "cell": {"a": 7.286, "c": 14.628}, "sites": [["K", "2b", 0, 0, 0], ["Sc", "2c", "1/3", "2/3", 0.25], ["Pu", "2d", "2/3", "1/3", 0.25], ["Br", "12i", 0.0264, 0.375, 0.1404]]}}, "notes_on_the_results": {"notes": ["Through its 6 Br, Sc shares edges with 3 Pu. Through its 6 Br, Pu shares edges with 3 Sc. That count leaves out K.", "The formation energy is relative to bcc K, hcp Sc (ferromagnetic in r²SCAN+rVV10, unlike the real metal; the moments lower that metal by about 40 meV per Sc atom), distorted δ-Pu (not its usual form, antiferromagnetic in r²SCAN+rVV10, unlike the real metal) and solid Br₂.", "The magnetic order is undecided, since the lowest states are too close to rank with confidence.", "The band gap is direct, at Γ. Both edges of the gap belong to the majority spin. r²SCAN puts the filled 5f levels of plutonium too high and the empty ones too low, so the real gap may be much wider than r²SCAN's, as it was by 1.5 to 2 eV in our tests of three dioxides.", "With spin–orbit coupling any gap is at most 0.03 eV."]}, "run_times": {"relaxation_and_ground_state": ["The learned potential PET-OMat, first guess at the structure, which DFT may not use (18 atoms): 9 s on 4 vCPUs (Intel Xeon).", "r²SCAN+rVV10 single point, 17 runs (spin-polarised): from 35 s (36 atoms, 16 k-points, light settings) to 5.7 min (36 atoms, 54 k-points) on 16 vCPUs (Intel Xeon), summing to 29 min.", "r²SCAN+rVV10 relaxation, 5 runs (spin-polarised): from 85 s (18 atoms, 48 k-points, 2 steps) to 15 min (36 atoms, 32 k-points, 2 steps) on 16 vCPUs (Intel Xeon), summing to 43 min.", "r²SCAN+rVV10 single point with band energies, 3 runs (18 atoms, spin-polarised): from 54 s (32 k-points, bands at 12 k-points) to 80 s (108 k-points, bands at 37 k-points) on 16 vCPUs (Intel Xeon), summing to 3.3 min.", "r²SCAN+rVV10+SOC single point with band energies (18 atoms, 32 k-points, bands at 12 k-points): 5.6 min on 16 vCPUs (Intel Xeon).", "Together these used 21 vCPU-hours."]}}